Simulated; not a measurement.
{"formula": "AgCrP2Se6", "space_group": "C2", "property": "effective masses", "method": {"name": "r²SCAN+rVV10 without spin–orbit coupling or phonons, as the bare bands' conductivity masses, averaged over each edge's carriers at 300 K", "program": "The DFT code and BoltzTraP2 26.3.1", "known_error": "We have no test on magnets, whose masses depend strongly on the functional."}, "notes": ["The layers lie in the ab plane.", "A carrier's mass is the harmonic mean over directions.", "The distance to the next band is the least at one k-point, among the states within 0.1 eV of the edge.", "A density-of-states mass is that of one band with both spins which would hold as many carriers.", "The moments are held in their order, which a real crystal may have lost at 300 K. Another order, even of nearly the same energy, can halve or double a heavy mass.", "Coordinates of k are in the reciprocal axes of the conventional cell.", "The remaining notes are on the crystal's structure and ground state.", "Without a U, the gap in r²SCAN+rVV10 of a compound with moments on an open d shell can be several times too narrow.", "r²SCAN+rVV10 can choose the wrong magnetic order, or give one to a crystal that really has none."], "caution": "Some of these results are doubtful; see the notes after them.", "structure": {"cell": {"a": 6.32, "b": 10.955, "c": 7.023, "beta": 106.64}, "sites": [["Ag", "2a", 0, 0, 0], ["Cr", "2a", 0, 0.6656, 0], ["P", "4c", 0.0521, 0.3329, 0.1639], ["Se", "4c", 0.2192, 0.5093, 0.2534], ["Se", "4c", 0.2257, 0.6744, 0.7499], ["Se", "4c", 0.2442, 0.8143, 0.2503]], "relaxed_in": "r²SCAN+rVV10", "starting_structure": "a calculated one from the Materials Project"}, "values": {"electron_mass_mₑ": 2.3, "electron_masses_by_direction_mₑ": {"along b": 1.6, "at 9° from the normal to the ab plane": 2.0, "at 9° from a": 5.7}, "electron_mass_within_layers_mₑ": 2.4, "electron_density_of_states_mass_mₑ": 2.6, "effective_density_of_conduction_states_at_300_K_per_cm3": 1e+20, "conduction_bottom_at": "near k = (0.23, 1, 0.37)", "distance_to_the_next_conduction_band_of_its_spin_eV": 0.29, "distance_to_the_conduction_bottom_of_the_other_spin_eV": 0.69, "hole_mass_mₑ": 0.87, "hole_masses_by_direction_mₑ": {"along b": 0.59, "along [101]": 0.63, "at 6° from [10−1]": 5.1}, "hole_mass_within_layers_mₑ": 0.88, "hole_density_of_states_mass_mₑ": 0.75, "effective_density_of_valence_states_at_300_K_per_cm3": 1.6e+19, "valence_top_at": "zone-boundary point k = (0, 1, 0)", "distance_to_the_next_valence_band_of_its_spin_eV": 0.22, "distance_to_the_valence_top_of_the_other_spin_eV": 0.07}, "ground_state": {"method": "r²SCAN+rVV10", "program": "dft", "energy_above_hull_meV_per_atom": 0, "magnetic_order": "ferromagnetic", "kind_of_order_is_decided_in_this_method": false}, "notes_on_the_results": {"notes": ["HSE06 puts the conduction bottom at zone-boundary point k = (0, 1, 0.5), so the electrons' masses may differ from these.", "The gap of these bands, 0.82 eV, is well under HSE06's, 1.38, but HSE06 can overstate the gaps of such compounds, so either may be the nearer.", "The remaining notes are on the crystal's structure and ground state.", "The magnetic order is undecided, since the lowest states are too close to rank with confidence.", "The gap depends on the order: in r²SCAN+rVV10 and on the same k-points, another state, with opposed spins and no net moment, has a gap that is 0.11 eV wider."]}, "run_times": {"this_property": ["r²SCAN+rVV10 single point with band energies, 7 runs (10 atoms, 192 k-points, spin-polarised): from 23 s (bands at 5 k-points) to 74 s (bands at 320 k-points) on 16 vCPUs (AMD EPYC), summing to 5.8 min.", "BoltzTraP2, band interpolation and Boltzmann transport (10 atoms, 6 bands, 575 irreducible k-points): 33 s on 4 vCPUs (AMD EPYC).", "Together these used 96 vCPU-minutes."]}}